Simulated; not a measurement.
{"formula": "ZnSiTeO6", "space_group": "P-31c", "property": "electric field gradients and quadrupole couplings", "method": {"name": "r²SCAN", "program": "dft", "known_error": "In our tests on 74 crystals, 83 quadrupole couplings of various elements lay typically 10% from the measured ones, and within 25% four times in five, though small ones can be far off."}, "notes": ["The gradients are for atoms at rest. Vzz is the tensor's principal value of largest size. A coupling is the size of eQVzz/h, for the isotope's tabulated quadrupole moment Q (Stone, IAEA, INDC(NDS)-0833, 2021).", "Spin–orbit coupling is left out, which can move the gradients at and beside Te. In our tests it moved some heavy elements' by next to nothing, and Bi's in Bi₂Se₃ by over half.", "The remaining notes are on the crystal's structure and ground state.", "The gap in r²SCAN is typically 20 to 30% too narrow, by our tests."], "structure": {"cell": {"a": 4.864, "c": 8.991}, "sites": [["Zn", "2b", 0, 0, 0], ["Si", "2c", "1/3", "2/3", 0.25], ["Te", "2d", "2/3", "1/3", 0.25], ["O", "12i", 0.0201, 0.3719, 0.1376]], "relaxed_in": "r²SCAN", "starting_structure": "a calculated one from the Alexandria database"}, "values": {"sites": {"Zn": {"Vzz_1e21_V_per_m2": -0.75, "asymmetry": 0.0, "Vzz_axis": "along c", "isotope": "67Zn", "quadrupole_coupling_size_MHz": 2.22, "highest_NQR_line_MHz": 0.666}, "Si": {"Vzz_1e21_V_per_m2": 0.59, "asymmetry": 0.0}, "Te": {"Vzz_1e21_V_per_m2": 4.97, "asymmetry": 0.0}, "O": {"Vzz_1e21_V_per_m2": -11.1, "asymmetry": 0.74, "isotope": "17O", "quadrupole_coupling_size_MHz": 6.9, "highest_NQR_line_MHz": 1.9}}}, "ground_state": {"method": "r²SCAN", "program": "dft", "energy_above_hull_meV_per_atom": 62, "magnetic_order": "none"}, "run_times": {"this_property": ["r²SCAN single point with electric field gradients (18 atoms, 320 k-points): 12 s on 4 vCPUs (AMD EPYC)."]}}